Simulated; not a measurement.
{"formula": "Co3Ru", "space_group": "P6_3/mmc", "property": "magnetic ground state among collinear orders", "method": {"name": "r²SCAN", "program": "dft", "known_error": "On metals of V to Ni other than oxides and halides in our tests, it told rightly whether a magnet has a net moment or is an antiferromagnet in 82 of 96, made strong magnets' net moments 14% too large on average, and gave moments to 13 of 22 that have no magnetic order. Its competing phases and elements may have used any of our builds. Put on one zero, their energies agreed within 0.13 meV per atom in nine of ten, but about one magnetic run in fifty ended in another state."}, "notes": ["The moments are spins alone, and a site's is that within a sphere whose radius is about 0.4 of its atom's shortest bond.", "Moments that are too large can reverse the polarisation's sign, as they do in iron.", "r²SCAN puts the magnetic metals Cr, Fe and Co too low in energy beside many of their compounds, so one that has been made can seem unstable, most of all where that element is among its competing phases.", "In our tests r²SCAN made most magnetic metals' net moments too large, a few by over half. A weak moment can be several times too large, and even a large one may not be real."], "caution": "Some of these results are doubtful; see the notes after them.", "structure": {"cell": {"a": 5.088, "c": 4.15}, "sites": [["Co", "6h", 0.8371, 0.6742, 0.25], ["Ru", "2c", "1/3", "2/3", 0.25]], "relaxed_in": "r²SCAN", "starting_structure": "a calculated one from the Materials Project"}, "values": {"magnetic_order": "ferromagnetic", "kind_of_order_is_decided_in_this_method": true, "net_moment_μB_per_formula_unit": 6.52, "magnetisation_T": 1.63, "site_moments_μB": {"Co": 1.94, "Ru": 1.07}, "spin_polarisation_at_fermi_level_percent": -32, "list_of_orders": [{"order": "parallel spins", "energy_meV_per_magnetic_atom": 0}, {"order": "spins opposed in none of the Co–Co pairs at 2.49 Å, none at 2.52 Å, 1/3 of the Co–Ru pairs at 2.54 Å and 2/3 of the Co–Co pairs at 2.60 Å (0.5 μB on Ru)", "energy_meV_per_magnetic_atom": 34}, {"order": "spins opposed in none of the Co–Co pairs at 2.49 Å, half at 2.52 Å, none of the Co–Ru pairs at 2.54 Å and none of the Co–Co pairs at 2.60 Å (0.5 μB on Ru)", "energy_meV_per_magnetic_atom": 38}]}, "ground_state": {"method": "r²SCAN", "program": "dft", "energy_above_hull_meV_per_atom": 173}, "notes_on_the_results": {"notes": ["By their coarse meshes of k-points, the list's energies can be several meV off.", "The polarisation is averaged over about 0.1 eV, and is negative since it favours the minority spin.", "Another structure of this formula, one built by analogy with a form of RuIr₃, in space group I4/mmm, lies 34 meV per atom below the crystal.", "This is the lowest state found from 12 collinear starts. The list's distances and energies, per Co or Ru atom, are from rougher runs with fewer k-points, on the structure relaxed from parallel spins. With the two compared states relaxed and with the full k-points, the best other state (spins opposed in none of the Co–Co pairs at 2.49 Å, half at 2.52 Å, none of Co–Ru at 2.54 Å and none of Co–Co at 2.60 Å) lies 19.3 meV per Co or Ru atom higher. The list leaves out further states, from +83 up.", "The ground state leaves out spin–orbit coupling, which is strong on Ru, and can change or remove the moments, and with them the order and any gap."]}}